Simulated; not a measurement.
{"formula": "Rb2WSe4", "space_group": "Pnma", "property": "orbital make-up of the electronic states", "method": {"name": "r²SCAN+rVV10, with Löwdin's projections of the states", "program": "our DFT code", "known_error": "In our tests on 61 crystals, our DFT code and VASP agreed within 0.05 eV on a centre and 1 point on a share nine times in ten, but another choice of orbitals often changes a share by 10 to 60% of itself, and typically moves a centre by 0.1 eV, or by 0.3 for an early metal's d and 0.7 for a metal's p."}, "notes": ["Our DFT code projects the states on free atoms' orbitals, made orthogonal by Löwdin's method, and our own script averages over energy, so counts and shares are approximate.", "A shell's centre is the mean energy of the middle 80% of its filled states, over all its element's atoms, and its marks are the means around their 10% and 90% points. Its count includes its share of the bonds, so a formally empty shell has one too.", "Energies are from the valence-band top, and states are counted down to −17 eV. A shell may have gaps between its marks, so its centre is a mean and needn't be a level. Weight in a distant band can pull a mark far out, and the centre too.", "The shares of the highest filled and the lowest empty state are means over any states that are degenerate with them. Those within 0.3 eV can differ, since a flatter band nearby can outweigh that state.", "The rest of the states lies in shells that aren't named, such as most elements' outer s, or in no orbital, as between the atoms. Most metals' empty p shells aren't projected on, so their neighbours' counts and shares take in part of that weight.", "These states are calculated without spin–orbit coupling, which would split Rb 4p, Se 4p and W 5d.", "The remaining notes are on the crystal's structure and ground state.", "The gap in r²SCAN+rVV10 is typically 20 to 30% too narrow, by our tests."], "structure": {"cell": {"a": 9.983, "b": 7.243, "c": 12.764}, "sites": [["Rb", "4c", 0.0455, 0.25, 0.1593], ["Rb", "4c", 0.3393, 0.25, 0.8883], ["W", "4c", 0.2493, 0.25, 0.5722], ["Se", "4c", 0.2139, 0.25, 0.3929], ["Se", "4c", 0.4775, 0.25, 0.612], ["Se", "8d", 0.1481, 0.5071, 0.644]], "relaxed_in": "r²SCAN+rVV10", "starting_structure": "a calculated one from the Materials Project"}, "values": {"filled_shells": {"Rb 4p": {"electrons_per_atom": 6.0, "centre_eV": -10.44, "lower_mark_eV": -10.6, "upper_mark_eV": -10.3}, "W 5d": {"electrons_per_atom": 4.7, "centre_eV": null, "lower_mark_eV": null, "upper_mark_eV": -2.3}, "Se 4p": {"electrons_per_atom": 4.6, "centre_eV": -1.92, "lower_mark_eV": -3.4, "upper_mark_eV": -0.4}}, "shares_within_0.3_eV_of_the_valence_band_top_percent": {"Se 4p": 97, "W 5d": 1, "the rest": 2}, "shares_within_0.3_eV_of_the_conduction_band_bottom_percent": {"W 5d": 56, "Se 4p": 34, "the rest": 10}, "shares_of_the_highest_filled_state_percent": {"Se 4p": 99, "the rest": 1}, "shares_of_the_lowest_empty_state_percent": {"W 5d": 61, "Se 4p": 27, "the rest": 12}}, "ground_state": {"method": "r²SCAN+rVV10", "program": "our DFT code", "energy_above_hull_meV_per_atom": 0, "magnetic_order": "none"}, "notes_on_the_results": {"notes": ["Part of W 5d lies far down, among the s bands, which pull its lower mark down to −7.0 eV, and can pull its centre too, which comes out at −2.90 eV, so neither is given as a value.", "The highest energy at which Rb 4p holds most of the states is −10.20 eV, and the next band begins 6.15 eV above that."]}, "run_times": {"this_property": ["Our DFT code, r²SCAN+rVV10 single point with density of states (28 atoms, 36 k-points, 240-point k-mesh for the density of states): 4.0 min on 16 vCPUs (AMD EPYC)."]}}